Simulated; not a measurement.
{"step": "CH3OH* → CH3O* + H*", "face": "C54-TiSi₂(111)", "about": "Part of a network of reactions for the thermal atomic layer deposition of TiSi2 on itself. The slab was cut from the crystal at rev-vdW-DF2's lattice (a = 4.805, b = 8.267, c = 8.541 Å), and is 6.9 Å thick, with its lowest 42% of atoms held and Si outermost. In rev-vdW-DF2 it had the lowest surface energy of 26 endings of 9 low-index faces that aren't polar, each in its smallest cell, at chemical potentials midway between those of the film's equilibria with its two neighbouring solids. In rev-vdW-DF2's tests of this slab with Cl, CO and an adatom, a finer k-mesh than the energies' moved an energy of adsorption by up to 0.01 eV (1.1%), a wider cell (where the site was the same) by 0.006 eV (0.5%), and more held layers by 0.04 eV (3.5%), where the percentages are of those energies' mean size. The film is taken to be this form of the crystal, though it may grow in another, or be amorphous.", "method": "Plane-wave PAW DFT in our DFT code. rev-vdW-DF2 made the structures and vibrations, from starts that learned potentials proposed, and r²SCAN+rVV10, optB88-vdW and RPBE are single points on those structures. optB88-vdW is close kin to rev-vdW-DF2, so their agreement shows little, and RPBE has no dispersion, so it binds large fragments too weakly. A star marks what is adsorbed. Each fragment is alone in its cell on a clean face, where a film that grows is crowded and rough. Energies are electronic, with no zero-point energy unless they say so. The slab is Ti24Si48, with its lowest 30 atoms held, in a cell of 1.36 nm² by 25 Å, with a dipole correction. Its k-mesh is 2×2 shifted for structures and 3×3 for energies, which are extrapolated from a Gaussian smearing of 0.2 eV. Each energy had a search for lower electronic states. rev-vdW-DF2's also tested for a magnet, and the other methods have spin only where it found one. Wavenumbers are with the slab held still, so by the reduced mass the stretch of a bond to one of its atoms is too low, by up to about half where that atom is much the lighter. Reactants and products are each at their lowest found, and apart, from runs that aren't among those timed here. Free molecules and solids were relaxed in rev-vdW-DF2 too, in cells and meshes of their own, and each method has one cutoff for them and the slab. Atoms count as bonded within 1.22 times the sum of their covalent radii plus 0.1 Å, and hollows of different stacking aren't told apart.", "search": "The learned potential PET-MAD began 18 scans and 40 guesses with the bonds half made, and refined the lowest, which it also tried at 24 other places. Another learned potential climbed from 32 copies of the lowest tops. DFT tried 4 of the lowest paths, and a lower one may exist. Moves between sites and conformers are taken to be faster than the step. One calculator jumped between all these structures, which is the likely cause of any warning on its trajectory's energy.", "known_errors": ["Against 15 barriers of small molecules on Ru, Rh, Ir and NiAl, derived from measurements (three are those of functionals that match molecular beams, one of them RPBE), the mean absolute error was 0.41 eV (46% of the mean size) in rev-vdW-DF2, 0.50 (55%) in r²SCAN+rVV10, 0.35 (39%) in optB88-vdW and 0.16 (18%) in RPBE. On average rev-vdW-DF2 put the 7 from the gas 0.56 eV (77%) too low, the 5 splittings on the surface 0.29 eV (31%) too low and the 3 recombinations 0.28 eV (22%) too high. In rev-vdW-DF2, 29 differences between them of over 0.2 eV (0.87 on average) were 58% off, and 86% had the right sign. So rev-vdW-DF2 missed our pass mark (0.2 eV and 25%, with differences under 50% off and 85% right in sign). RPBE met it. Trends between faces are barely tested. No measured case had a halogen, a precursor or a large ligand, or was on Mo or a silicide.", "A random 162 steps were searched again on PET-MAD alone, about three times as hard and from another seed. In rev-vdW-DF2 its top was over 0.1 eV lower (about 14% of a typical barrier) in 24, and that much higher in 11. Only 10 of the lower ones were converged saddles that lead to the products, and those were at most 0.5 eV lower.", "As a test of the program alone, VASP made r²SCAN+rVV10 single points on the same structures for 1099 steps of smaller fragments without spin. Its barriers differed from our DFT code's by a mean 0.004 eV (0.6% of their mean size), and by at most 0.03."], "outcome": "The top is a saddle that was converged on DFT's forces, with a negative curvature along its mode. DFT relaxations from its two sides gave the structures before and after it. Those could stop at 0.05 eV/Å, so either may be a shelf and no true minimum.", "top_above_the_reactants_eV": {"rev-vdW-DF2": 0.44, "r²SCAN+rVV10": 0.54, "optB88-vdW": 0.44, "RPBE": 0.45, "range": "0.10 eV, 21% of their mean size (0.10 eV without RPBE)"}, "top_above_the_free_molecule_eV": {"rev-vdW-DF2": -0.04, "r²SCAN+rVV10": -0.02, "optB88-vdW": -0.06, "RPBE": 0.54, "range": "0.60 eV, 364% of their mean size (0.04 eV without RPBE)", "signs": "differ, but only by RPBE's"}, "reaction_energy_eV": {"rev-vdW-DF2": -0.84, "r²SCAN+rVV10": -0.86, "optB88-vdW": -0.85, "RPBE": -0.64, "range": "0.22 eV, 28% of their mean size (0.02 eV without RPBE)", "signs": "agree"}, "rates": {"about": "By transition-state theory, at kT/h over the highest in free energy of the top and the two sides, with no tunnelling, diffusion or count of equivalent paths. Where two fragments meet, a constant is per site, and is to be multiplied by both coverages. The adsorbate's atoms vibrate harmonically on a rigid slab, with imaginary modes and those under 50 cm⁻¹ raised to that, which understates the entropy of what is loosely bound.", "°C": [200, 300, 400], "forward": {"rev-vdW-DF2_zero_point_change_to_the_top_eV": -0.2, "rev-vdW-DF2_prefactor_over_the_top_at_300_°C_per_s": "5.1e+12", "log10_rate_constant_per_s": {"rev-vdW-DF2": [10.1, 10.6, 10.9], "r²SCAN+rVV10": [9.0, 9.7, 10.2], "optB88-vdW": [10.0, 10.5, 10.9], "RPBE": [9.9, 10.5, 10.8], "range": [1.1, 0.9, 0.7], "range_without_RPBE": [1.1, 0.9, 0.7]}}, "backward": {"rev-vdW-DF2_zero_point_change_to_the_top_eV": -0.08, "rev-vdW-DF2_prefactor_over_the_top_at_300_°C_per_s": "2.2e+13", "log10_rate_constant_per_s": {"rev-vdW-DF2": [0.5, 2.8, 4.5], "r²SCAN+rVV10": [-0.8, 1.7, 3.5], "optB88-vdW": [0.3, 2.7, 4.3], "RPBE": [2.5, 4.4, 5.8], "range": [3.3, 2.7, 2.3], "range_without_RPBE": [1.3, 1.1, 1.0]}}, "from_the_gas": {"about": "Of an ideal gas that is trapped at every collision, and then either leaves or takes this step, on 15 sites a nm².", "collisions_per_site_and_s_at_10_Pa": [14000.0, 13000.0, 12000.0], "log10_chance_per_collision": {"rev-vdW-DF2": [-1.8, -2.0, -2.1], "r²SCAN+rVV10": [-2.1, -2.3, -2.3], "optB88-vdW": [-1.6, -1.9, -2.0], "RPBE": [-8.0, -7.2, -6.5], "range": [6.4, 5.3, 4.5], "range_without_RPBE": [0.5, 0.4, 0.3]}}}, "in_rev-vdW-DF2": {"apart": {"CH3OH*": "O to 1 Ti", "CH3O*": "O to 1 Si and 1 Ti", "H*": "H to 1 Si and 1 Ti"}, "along_the_path": {"before": {"eV_against_the_top_on_the_structures_mesh": -0.39, "parting_O5–H6_Å": 0.99, "bonded": "O to 1 Si"}, "top": {"eV_against_the_top_on_the_structures_mesh": 0.0, "parting_O5–H6_Å": 1.3, "bonded": "O to 1 Si"}, "after": {"eV_against_the_top_on_the_structures_mesh": -1.05, "parting_O5–H6_Å": 3.02, "bonded": "O to 1 Si; H to 1 Si and 1 Ti"}}, "at_the_top": {"bonds_to_the_slab_Å": {"O5–Si(s)": [1.83]}, "own_bonds_Å": {"C1–H2": 1.1, "C1–H3": 1.1, "C1–H4": 1.1, "C1–O5": 1.45}, "bader_charge_e": -0.54, "bader_charges_e": {"C1": 0.43, "H2": 0.03, "H3": 0.03, "H4": 0.03, "O5": -1.22, "H6": 0.16}, "work_function_eV": {"clean": 4.68, "with_it": 4.33}, "largest_move_of_a_slab_atom_Å": 0.23, "wavenumbers_cm-1": "1277i 71 84 115 185 264 419 758 926 1006 1127 1159 1405 1429 1439 2933 3012 3041", "structure_Å": "C1 0.00 0.00 2.50; H2 0.06 1.03 2.88; H3 0.95 -0.27 2.00; H4 -0.22 -0.70 3.31; O5 -1.10 -0.07 1.55; H6 -1.12 -1.13 0.79; Si(s) -1.31 1.11 0.17"}}, "notes": ["No barrier was sought between the gas and its adsorbed state."], "run_times": ["a search for a fragment's poses with the learned potential PET-MAD (78 atoms): 182 s on 16 vCPUs (AMD EPYC).", "a search for a step's saddles with the learned potential PET-MAD (78 atoms): 1,682 s on 16 vCPUs (Intel Xeon).", "rev-vdW-DF2 search for a saddle and its ends in our DFT code, with the learned potential PET-MAD choosing the steps, 2 runs (78 atoms): 531 to 758 s each on 16 vCPUs (Intel Xeon).", "rev-vdW-DF2 relaxation of a slab in our DFT code (72 atoms): 25 s on 16 vCPUs (AMD EPYC).", "rev-vdW-DF2 single point on a slab in our DFT code, with a search for lower electronic states, 3 runs (72 to 78 atoms): 14 to 659 s each on 16 vCPUs (AMD EPYC, Intel Xeon).", "r²SCAN+rVV10 single point on a slab in our DFT code, with a search for lower electronic states, 2 runs (72 to 78 atoms): 85 to 233 s each on 16 vCPUs (AMD EPYC, Intel Xeon).", "optB88-vdW single point on a slab in our DFT code, with a search for lower electronic states, 2 runs (72 to 78 atoms): 27 to 116 s each on 16 vCPUs (AMD EPYC, Intel Xeon).", "RPBE single point on a slab in our DFT code, with a search for lower electronic states, 2 runs (72 to 78 atoms): 19 to 53 s each on 16 vCPUs (AMD EPYC, Intel Xeon).", "searches for saddles and their ends with a learned potential, and not DFT (78 atoms): 6 s on one shared H100.", "rev-vdW-DF2 force constants of an adsorbate by finite differences in our DFT code (78 atoms): 429 s on 16 vCPUs (AMD EPYC)."]}